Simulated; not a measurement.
{"formula": "Sc3TiRh4", "space_group": "P4/mmm", "property": "Bader charges", "method": {"name": "r²SCAN, with Bader's analysis of the density", "program": "our DFT code", "known_error": "In our tests on over 100 crystals, our DFT code's and VASP's mean charges of an element differed by 0.01 e in the median, and by about 0.3 e at most, in perchlorates, where our DFT code's match a calculation with all the electrons."}, "notes": ["Sites are numbered by element in the order of the structure's list, and are given only where an element's atoms differ by 0.05 e or more.", "A Bader charge is not an oxidation state: in a salt it's usually smaller, and in an alloy it also counts how the atoms share the space.", "Our own script averages the atoms' charges, and gives any maximum of the density on a bond between two like atoms of a non-metal or metalloid to those atoms.", "Electrons between the atoms, as in an electride, count as an atom's unless the density has a maximum there."], "values": {"mean_charges_e": {"Sc": 1.57, "Ti": 1.5, "Rh": -1.55}, "charges_of_unlike_sites_e": {"Rh1": -1.6, "Rh2": -1.5}, "mean_basin_volumes_Å3": {"Sc": 10.1, "Ti": 9.6, "Rh": 22.3}}, "structure": {"cell": {"a": 3.162, "c": 12.9}, "sites": [["Sc", "1a", 0, 0, 0], ["Sc", "2g", 0, 0, 0.2524], ["Ti", "1b", 0, 0, 0.5], ["Rh", "2h", 0.5, 0.5, 0.1279], ["Rh", "2h", 0.5, 0.5, 0.3859]], "relaxed_in": "r²SCAN", "starting_structure": "a calculated one from the Alexandria database"}, "ground_state": {"method": "r²SCAN", "program": "our DFT code", "energy_above_hull_meV_per_atom": 15, "magnetic_order": "none"}, "run_times": {"this_property": ["Our DFT code, r²SCAN single point with Bader charges (8 atoms, 676 k-points): 22 s on 4 vCPUs (AMD EPYC)."]}}